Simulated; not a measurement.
{"formula": "C12H13NO6", "space_group": "P-1", "property": "refractive index and optical absorption", "method": {"name": "r²SCAN+rVV10 by independent particles, moved to HSE06's gap, without excitons, local fields, phonons or spin–orbit coupling", "program": "dft", "known_error": "In our tests on three crystals of molecules or rare-gas atoms the refractive index was 6 to 9% too high, partly because their relaxed cells are denser than the measured ones."}, "notes": ["Local fields, which are strong in a molecule or a molecular ion, would lower the index most along its bonds, and can halve the birefringence, though they hardly changed a carbonate's.", "The onsets rest on HSE06's gap, which is too narrow in such crystals, and leave out excitons, which lower a real edge and so take back much of that error, or reverse it. In our two tests, that gap lay 0.3 and 0.4 eV above the measured edge of absorption.", "Coordinates of k are in the reciprocal axes of the conventional cell.", "The remaining notes are on the crystal's structure and ground state.", "In a crystal of molecules, the gap in r²SCAN+rVV10 was typically 35 to 45% narrower than by G₀W₀ in our tests."], "structure": {"cell": {"a": 6.537, "b": 8.942, "c": 10.817, "alpha": 93.1, "beta": 108.5, "gamma": 107.26}, "sites": [["C", "2i", 0.0398, 0.3009, 0.2941], ["C", "2i", 0.0608, 0.8232, 0.1295], ["C", "2i", 0.1871, 0.7297, 0.0797], ["C", "2i", 0.2043, 0.9083, 0.2702], ["C", "2i", 0.2541, 0.4211, 0.2981], ["C", "2i", 0.3334, 0.364, 0.6908], ["C", "2i", 0.3473, 0.563, 0.3871], ["C", "2i", 0.3618, 0.3864, 0.213], ["C", "2i", 0.421, 0.833, 0.0918], ["C", "2i", 0.4297, 0.5052, 0.7807], ["C", "2i", 0.4405, 0.0059, 0.2811], ["C", "2i", 0.4446, 0.3296, 0.6082], ["H", "2i", 0.0277, 0.9105, 0.0657], ["H", "2i", 0.1043, 0.2566, 0.8749], ["H", "2i", 0.0963, 0.6734, 0.9769], ["H", "2i", 0.1285, 0.9859, 0.3072], ["H", "2i", 0.1889, 0.7479, 0.6275], ["H", "2i", 0.1696, 0.2809, 0.683], ["H", "2i", 0.2079, 0.6354, 0.1385], ["H", "2i", 0.2234, 0.8217, 0.3375], ["H", "2i", 0.2632, 0.5857, 0.4541], ["H", "2i", 0.2855, 0.2754, 0.1446], ["H", "2i", 0.3112, 0.964, 0.8014], ["H", "2i", 0.3988, 0.6352, 0.917], ["H", "2i", 0.4311, 0.1771, 0.4693], ["O", "2i", 0.0448, 0.6618, 0.6176], ["O", "2i", 0.0508, 0.8242, 0.7852], ["O", "2i", 0.3143, 0.5314, 0.8582], ["O", "2i", 0.3416, 0.1899, 0.5249], ["O", "2i", 0.4417, 0.8754, 0.633], ["O", "2i", 0.4762, 0.1897, 0.9806], ["N", "2i", 0.4721, 0.0374, 0.8082]], "relaxed_in": "r²SCAN+rVV10", "starting_structure": "a measured one from the Crystallography Open Database"}, "values": {"refractive_index_at_long_wavelengths": 1.72, "electronic_permittivity": 2.97, "refractive_index_at_589_nm": 1.77, "refractive_index_at_589_nm_by_polarisation": {"at 46° from b": 1.5, "at 38° from a": 1.83, "at 43° from c": 1.94}, "birefringence_at_long_wavelengths": 0.387, "birefringence_at_589_nm": 0.435, "abbe_number": 21, "onset_of_direct_absorption_at_1_per_μm_eV": 3.74, "onset_above_band_gap_eV": 0.06, "onset_of_direct_absorption_at_10_per_μm_eV": 3.88, "direct_absorption_at_589_nm_per_μm": 0, "efficiency_of_an_ideal_solar_cell_0.5_μm_thick_by_direct_absorption_percent": 0.4}, "ground_state": {"method": "r²SCAN+rVV10", "program": "dft", "energy_above_hull_meV_per_atom": 159, "magnetic_order": "none"}, "notes_on_the_results": {"notes": ["Every transition is moved up by 0.86 eV, which makes the least direct gap 3.73 eV, as in HSE06. The band gap in HSE06 is 3.68 eV, and without phonons nothing is absorbed between the two.", "The transition across r²SCAN+rVV10's least direct gap, at a point near k = (−0.22, 0.03, 0.6), is weak: its Kane energy 2|p|²/m is 0.06 eV, as a mean over polarisations. The first transition at that point whose mean Kane energy is 1 eV or more lies 2.14 eV higher.", "Some polarisation reaches 1 per μm at 3.73 eV, and each has done so by 4.02 eV. But they don't all reach it at once until 4.45 eV.", "Up to 11 eV, the mean ε₂, smoothed by 0.1 eV, has 5 peaks, of which the lowest in energy and the most prominent are 1.2 at 4.0 eV, 2.6 at 4.7 eV, 4.7 at 6.5 eV and 1.1 at 8.2 eV."]}, "run_times": {"this_property": ["HSE06 single point with band energies (64 atoms, 18 k-points, bands at 9 k-points): 38 s on 32 vCPUs (Intel Xeon).", "r²SCAN+rVV10 single point with independent-particle optics (64 atoms, 32 k-points, 246 bands, k·p interpolation between the k-points): 97 s on 16 vCPUs (Intel Xeon).", "r²SCAN+rVV10 single point with independent-particle optics (64 atoms, 32 k-points, 1 k-point for the optics, 87 empty bands): 42 s on 16 vCPUs (Intel Xeon).", "Together these used 57 vCPU-minutes."]}}